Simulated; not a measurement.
{"formula": "Ca4YZn5", "space_group": "P4/mmm", "property": "orbital make-up of the electronic states", "method": {"name": "r²SCAN, with Löwdin's projections of the states", "program": "our DFT code", "known_error": "In our tests on 61 crystals, our DFT code and VASP agreed within 0.05 eV on a centre and 1 point on a share nine times in ten, but another choice of orbitals often changes a share by 10 to 60% of itself, and typically moves a centre by 0.1 eV, or by 0.3 for an early metal's d and 0.7 for a metal's p."}, "notes": ["Our DFT code projects the states on free atoms' orbitals, made orthogonal by Löwdin's method, and our own script averages over energy, so counts and shares are approximate.", "A shell's centre is the mean energy of the middle 80% of its filled states, over all its element's atoms, and its marks are the means around their 10% and 90% points. Its count includes its share of the bonds, so a formally empty shell has one too.", "In our tests against measurement (in arXiv:1505.05245 and arXiv:2007.11150), r²SCAN put the d states of Zn and Cd 1.6 to 3.2 eV too high.", "Energies are from the Fermi level, and states are counted down to −17 eV. A shell may have gaps between its marks, so its centre is a mean and needn't be a level. Weight in a distant band can pull a mark far out, and the centre too.", "Densities of states are of both spins, and are converged to about 5%, except beside narrow peaks and in dips. Those at the Fermi level are averaged over about 0.1 eV, so beside a steep edge they take in its tail.", "The empty d shell of Ca is projected on for the shares, and not for the counts.", "The d shells of Ca and Y are wide enough to take in part of the neighbours' states, so their weight in the filled states and at the Fermi level can be too high."], "caution": "Some of these results are doubtful; see the notes after them.", "structure": {"cell": {"a": 3.633, "c": 18.201}, "sites": [["Ca", "2g", 0, 0, 0.1968], ["Ca", "2g", 0, 0, 0.399], ["Y", "1a", 0, 0, 0], ["Zn", "1d", 0.5, 0.5, 0.5], ["Zn", "2h", 0.5, 0.5, 0.0917], ["Zn", "2h", 0.5, 0.5, 0.2992]], "relaxed_in": "r²SCAN", "starting_structure": "a calculated one from the Alexandria database"}, "values": {"filled_shells": {"Y 4d": {"electrons_per_atom": 2.7, "centre_eV": -1.69, "lower_mark_eV": -4.5, "upper_mark_eV": -0.2}, "Zn 3d": {"electrons_per_atom": 10.0, "centre_eV": -7.16, "lower_mark_eV": -7.2, "upper_mark_eV": -7.1}}, "states_at_the_fermi_level_per_eV_per_atom": 0.63, "mean_states_per_eV_per_atom_in_ranges_from_the_fermi_level": {"−1.5 to 0 eV": 0.61, "−0.3 to 0 eV": 0.7, "0 to 0.3 eV": 0.63, "0 to 1.5 eV": 0.51}, "shares_at_the_fermi_level_percent": {"Ca 3d": 37, "Y 4d": 18, "Zn 3d": 1, "the rest": 44}, "states_at_the_fermi_level_per_eV_per_atom_of_its_element": {"Ca 3d": 0.59, "Y 4d": 1.12, "Zn 3d": 0.007}}, "ground_state": {"method": "r²SCAN", "program": "our DFT code", "energy_above_hull_meV_per_atom": 25, "magnetic_order": "none"}, "notes_on_the_results": {"notes": ["Within 1.5 eV of the Fermi level the density of states, per eV and atom and averaged over about 0.1 eV, is highest (0.91) at −0.60 eV. It stays above half of that from −1.33 to +0.47 eV. Within 1.5 eV of the Fermi level it is lowest (0.31) at the lower end of that range.", "The rest of the states lies in shells that aren't named, such as most elements' outer s, or in no orbital, as between the atoms. At the Fermi level it is so large that the named shells are a poor description. Most metals' empty p shells aren't projected on, so their neighbours' counts and shares take in part of that weight."]}, "run_times": {"this_property": ["Our DFT code, r²SCAN single point with density of states, 2 runs (10 atoms, 300 k-points, 1,296-point k-mesh for the density of states): 20 to 21 s each on 16 vCPUs (AMD EPYC).", "Of these, the runs added for the analysis of the shells (methods run: r²SCAN) used 5.3 vCPU-minutes.", "Of these, the runs added for the analysis of the Fermi level (methods run: r²SCAN) used 5.6 vCPU-minutes.", "A calculation may also rest on runs that weren't added for it."]}}